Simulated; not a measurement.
{"formula": "AgAlSe2", "space_group": "I-42d", "property": "Bader charges", "method": {"name": "r²SCAN, with Bader's analysis of the density", "program": "our DFT code", "known_error": "In our tests on over 100 crystals, our DFT code's and VASP's mean charges of an element differed by 0.01 e in the median, and by about 0.3 e at most, in perchlorates, where our DFT code's match a calculation with all the electrons."}, "notes": ["A Bader charge is not an oxidation state: in a salt it's usually smaller, and in an alloy it also counts how the atoms share the space.", "Our own script averages the atoms' charges, and gives any maximum of the density on a bond between two like atoms of a non-metal or metalloid to those atoms.", "The remaining notes are on the crystal's structure and ground state.", "r²SCAN puts Cu's and Ag's filled d levels too high, so such a compound's gap is typically 0.6 to 1.1 eV too narrow, and can close."], "values": {"mean_charges_e": {"Ag": 0.35, "Al": 2.23, "Se": -1.29}, "mean_basin_volumes_Å3": {"Ag": 23.3, "Al": 6.3, "Se": 34.4}}, "structure": {"cell": {"a": 6.001, "c": 10.935}, "sites": [["Ag", "4a", 0, 0, 0], ["Al", "4b", 0, 0, 0.5], ["Se", "8d", 0.2875, 0.25, 0.125]], "relaxed_in": "r²SCAN", "starting_structure": "a measured one from the Crystallography Open Database"}, "ground_state": {"method": "r²SCAN", "program": "our DFT code", "energy_above_hull_meV_per_atom": 0, "magnetic_order": "none"}, "run_times": {"this_property": ["Our DFT code, r²SCAN single point with Bader charges (8 atoms, 200 k-points): 16 s on 4 vCPUs (AMD EPYC)."]}}